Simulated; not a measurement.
{"formula": "V2Pd8Au", "space_group": "C2/m", "property": "orbital make-up of the electronic states", "method": {"name": "r²SCAN, with Löwdin's projections of the states", "program": "our DFT code", "known_error": "In our tests on 61 crystals, our DFT code and VASP agreed within 0.05 eV on a centre and 1 point on a share nine times in ten, but another choice of orbitals often changes a share by 10 to 60% of itself, and typically moves a centre by 0.1 eV, or by 0.3 for an early metal's d and 0.7 for a metal's p."}, "notes": ["Our DFT code projects the states on free atoms' orbitals, made orthogonal by Löwdin's method, and our own script averages over energy, so counts and shares are approximate.", "A shell's centre is the mean energy of the middle 80% of its filled states, over all its element's atoms, and its marks are the means around their 10% and 90% points. Its count includes its share of the bonds, so a formally empty shell has one too.", "Energies are from the Fermi level, and states are counted down to −12 eV, or −17 for V 3d. A shell may have gaps between its marks, so its centre is a mean and needn't be a level. Weight in a distant band can pull a mark far out, and the centre too.", "Densities of states are of both spins, and are converged to about 5%, except beside narrow peaks and in dips. Those at the Fermi level are averaged over about 0.1 eV, so beside a steep edge they take in its tail.", "The rest of the states lies in shells that aren't named, such as most elements' outer s, or in no orbital, as between the atoms. Most metals' empty p shells aren't projected on, so their neighbours' counts and shares take in part of that weight.", "These states are calculated without spin–orbit coupling, which would split Au 5d.", "The remaining notes are on the crystal's structure and ground state.", "r²SCAN can give a metal moments that are too large, or that the real one lacks, and can choose the wrong order."], "caution": "The crystal's structure or ground state is in some doubt; see the notes after the results.", "structure": {"cell": {"a": 13.977, "b": 3.933, "c": 6.199, "beta": 105.75}, "sites": [["V", "4i", 0.2746, 0, 0.3545], ["Pd", "4i", 0.0992, 0, 0.4623], ["Pd", "4i", 0.1832, 0, 0.914], ["Pd", "4i", 0.3545, 0, 0.7958], ["Pd", "4i", 0.4514, 0, 0.2756], ["Au", "2a", 0, 0, 0]], "relaxed_in": "r²SCAN", "starting_structure": "a calculated one from the Alexandria database"}, "values": {"filled_shells": {"V 3d": {"electrons_per_atom": 3.7, "centre_eV": -2.08, "lower_mark_eV": -4.6, "upper_mark_eV": -0.2}, "Pd 4d": {"electrons_per_atom": 9.3, "centre_eV": -2.95, "lower_mark_eV": -5.0, "upper_mark_eV": -1.0}, "Au 5d": {"electrons_per_atom": 9.7, "centre_eV": -4.27, "lower_mark_eV": -5.6, "upper_mark_eV": -1.7}}, "states_at_the_fermi_level_per_eV_per_atom": 0.72, "mean_states_per_eV_per_atom_in_ranges_from_the_fermi_level": {"−1.5 to 0 eV": 1.17, "−0.3 to 0 eV": 0.89, "0 to 0.3 eV": 0.74, "0 to 1.5 eV": 0.73}, "shares_at_the_fermi_level_percent": {"Pd 4d": 43, "V 3d": 38, "Au 5d": 2, "the rest": 16}, "states_at_the_fermi_level_per_eV_per_atom_of_its_element": {"V 3d": 1.53, "Pd 4d": 0.43, "Au 5d": 0.19}}, "ground_state": {"method": "r²SCAN", "program": "our DFT code", "energy_above_hull_meV_per_atom": 16, "magnetic_order": "antiferromagnetic", "kind_of_order_is_decided_in_this_method": false}, "notes_on_the_results": {"notes": ["Within 1.5 eV of the Fermi level the density of states, per eV and atom and averaged over about 0.1 eV, is highest (1.60) at the lower end of that range. Within 1.5 eV of the Fermi level it is lowest (0.57) at the upper end of that range.", "The remaining notes are on the crystal's structure and ground state.", "The magnetic order is undecided, since the lowest states are too close to rank with confidence."]}, "run_times": {"this_property": ["Our DFT code, r²SCAN single point with density of states (22 atoms, 300 k-points, 1,734-point k-mesh for the density of states, spin-polarised): 8.0 min on 16 vCPUs (Intel Xeon)."]}}